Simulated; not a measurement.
{"formula": "CsLi2BaCl5", "space_group": "P4/mmm", "property": "relaxed structure and formation energy", "method": {"name": "r²SCAN+rVV10", "program": "dft"}, "notes": ["A learned potential took the relaxation's first steps, and DFT finished it. No distortion of lower symmetry was looked for, except any that an order of spins or orbitals brings, so the crystal may be unstable against one.", "The hull is built from a list of measured and predicted phases of these elements, in the same method. Most of those were relaxed by a learned potential and then loosely by DFT, which in a few left the potential's cell as it was.", "A label such as Cl1 counts that element's sites, in the structure's order.", "The formation energy is relative to bcc Cs, bcc Li, bcc Ba and Cl₂ molecules.", "Our list of phases has no other structure of this formula, so none was compared.", "The gap of a halide in r²SCAN+rVV10 is typically 25 to 35% too narrow, by our tests."], "structure": {"cell": {"a": 4.99, "c": 9.505}, "sites": [["Cs", "1a", 0, 0, 0], ["Li", "2h", 0.5, 0.5, 0.242], ["Ba", "1b", 0, 0, 0.5], ["Cl", "1c", 0.5, 0.5, 0], ["Cl", "4i", 0, 0.5, 0.3009]], "relaxed_in": "r²SCAN+rVV10", "before_relaxation": {"source": "a calculated one from the Alexandria database", "space_group": "P4/mmm", "cell": {"a": 5.061, "c": 9.849}, "sites": [["Cs", "1a", 0, 0, 0], ["Li", "2h", 0.5, 0.5, 0.2392], ["Ba", "1b", 0, 0, 0.5], ["Cl", "1c", 0.5, 0.5, 0], ["Cl", "4i", 0, 0.5, 0.3045]]}}, "values": {"formation_energy_eV_per_atom": -2.472, "energy_above_hull_meV_per_atom": 4, "cohesive_energy_eV_per_atom": 3.89, "band_gap_eV": 5.41, "gap_is_direct": false, "least_direct_gap_eV": 5.44, "density_g_per_cm3": 3.24, "volume_Å3_per_atom": 26.3, "magnetic_order": "none", "dimensions_of_bonding": 3, "is_polar": false, "nearest_neighbours_Å": {"Li–Cl": 2.3, "Ba–Cl": 3.13, "Cs–Cl": 3.53}, "neighbours": {"Cs": "12 Cl (4 at 3.53 and 8 at 3.80 Å) [CsCl₁₂ cuboctahedron]", "Li": "5 Cl (1 at 2.30 and 4 at 2.56 Å) [LiCl₅ square pyramid]", "Ba": "8 Cl at 3.13 Å [BaCl₈ cube]", "Cl1": "2 Li at 2.30 Å (180° apart) and 4 Cs at 3.53 Å", "Cl2": "2 Li at 2.56 Å (155° apart), 2 Ba at 3.13 Å and 2 Cs at 3.80 Å"}, "lowest_mixture_of_other_formulas": [{"formula": "Cs3Li2Cl5", "space_group": "Imm2", "share_of_atoms": 0.37, "formation_energy_eV_per_atom": -2.257, "structure_is_from": "the Materials Project"}, {"formula": "BaCl2", "space_group": "Pnma", "share_of_atoms": 0.333, "formation_energy_eV_per_atom": -3.03, "structure_is_from": "the Materials Project"}, {"formula": "LiCl", "space_group": "Fm-3m", "share_of_atoms": 0.296, "formation_energy_eV_per_atom": -2.126, "structure_is_from": "the Materials Project"}], "energy_above_that_mixture_meV_per_atom": 4}, "notes_on_the_results": {"notes": ["Through its 5 Cl, Li shares edges with 4 Ba, and corners with 5 Li (Li–Cl–Li 155 to 180°). Through its 8 Cl, Ba shares edges with 8 Li and 4 Ba. That count leaves out Cs.", "No moments survive from a start with parallel spins.", "The band gap is indirect, from a point near k = (0.38, 0.38, 0.5) to M. The least direct gap lies at M. Here k is in the reciprocal axes of the conventional cell."], "on_the_method": {"known_error": "On compounds with a large volume per atom in our tests, it missed measured formation enthalpies by 0.06 eV per atom and volumes by 1.7% on average. Its competing phases and elements may have used any of our builds. Put on one zero, their energies agreed within 0.13 meV per atom in nine of ten, but about one magnetic run in fifty ended in another state."}}, "run_times": {"relaxation_and_ground_state": ["The learned potential PET-MAD, first guess at the structure, which DFT may not use (9 atoms): 13 s on 4 vCPUs (AMD EPYC).", "r²SCAN+rVV10 single point, 2 runs (9 atoms): 13 s (75 k-points, spin-polarised) and 13 s (192 k-points) on 4 vCPUs (Intel Xeon).", "r²SCAN+rVV10 relaxation (9 atoms, 75 k-points, 5 steps): 14 s on 4 vCPUs (Intel Xeon).", "r²SCAN+rVV10 single point with band energies, 3 runs (9 atoms, 75 k-points): from 8 s (bands at 7 k-points) to 18 s (bands at 46 k-points) on 4 vCPUs (Intel Xeon), summing to 37 s.", "Together these used 6.0 vCPU-minutes."]}}